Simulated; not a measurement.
{"formula": "Tl3RuCl7", "space_group": "Cm", "property": "orbital make-up of the electronic states", "method": {"name": "r²SCAN+rVV10, with Löwdin's projections of the states", "program": "our DFT code", "known_error": "In our tests on 61 crystals, our DFT code and VASP agreed within 0.05 eV on a centre and 1 point on a share nine times in ten, but another choice of orbitals often changes a share by 10 to 60% of itself, and typically moves a centre by 0.1 eV, or by 0.3 for an early metal's d and 0.7 for a metal's p."}, "notes": ["Our DFT code projects the states on free atoms' orbitals, made orthogonal by Löwdin's method, and our own script averages over energy, so counts and shares are approximate.", "A shell's centre is the mean energy of the middle 80% of its filled states, over all its element's atoms, and its marks are the means around their 10% and 90% points. Its count includes its share of the bonds, so a formally empty shell has one too.", "Energies are from the valence-band top, and states are counted down to −12 eV, or −17 for Tl 6s, Tl 6p and Cl 3p. A shell may have gaps between its marks, so its centre is a mean and needn't be a level. Weight in a distant band can pull a mark far out, and the centre too.", "The shares of the highest filled and the lowest empty state are means over any states that are degenerate with them. Those within 0.3 eV can differ, since a flatter band nearby can outweigh that state.", "The rest of the states lies in shells that aren't named, such as most elements' outer s, or in no orbital, as between the atoms. Most metals' empty p shells aren't projected on, so their neighbours' counts and shares take in part of that weight.", "These states are calculated without spin–orbit coupling, which would split Tl 6p.", "The remaining notes are on the crystal's structure and ground state.", "Without a U, the gap in r²SCAN+rVV10 of a compound with moments on an open d shell can be several times too narrow.", "The magnetic orders were compared without spin–orbit coupling, which is strong on Ru, and can change which is lowest.", "r²SCAN+rVV10 can choose the wrong magnetic order, or give one to a crystal that really has none."], "caution": "The crystal's structure or ground state is in some doubt; see the notes after the results.", "structure": {"cell": {"a": 9.368, "b": 9.817, "c": 7.185, "beta": 112.12}, "sites": [["Tl", "2a", 0, 0, 0], ["Tl", "4b", 0.0262, 0.2529, 0.4333], ["Ru", "2a", 0.5171, 0, 0.9225], ["Cl", "2a", 0.3754, 0, 0.1259], ["Cl", "2a", 0.6565, 0, 0.7148], ["Cl", "2a", 0.9762, 0, 0.6024], ["Cl", "4b", 0.1823, 0.3283, 0.1157], ["Cl", "4b", 0.3613, 0.1735, 0.7239]], "relaxed_in": "r²SCAN+rVV10", "starting_structure": "a calculated one from the Alexandria database"}, "values": {"filled_shells": {"Tl 6s": {"electrons_per_atom": 1.9, "centre_eV": -3.66, "lower_mark_eV": -5.6, "upper_mark_eV": -0.7}, "Tl 6p": {"electrons_per_atom": 0.8, "centre_eV": null, "lower_mark_eV": null, "upper_mark_eV": -1.3}, "Ru 4d": {"electrons_per_atom": 6.3, "centre_eV": -3.21, "lower_mark_eV": -5.3, "upper_mark_eV": -0.3}, "Cl 3p": {"electrons_per_atom": 5.3, "centre_eV": -2.78, "lower_mark_eV": -5.0, "upper_mark_eV": -1.1}}, "shares_within_0.3_eV_of_the_valence_band_top_percent": {"Ru 4d": 58, "Cl 3p": 34, "Tl 6s": 4, "Tl 6p": 3, "the rest": 1}, "shares_within_0.3_eV_of_the_conduction_band_bottom_percent": {"Ru 4d": 62, "Cl 3p": 29, "Tl 6s": 5, "Tl 6p": 3, "the rest": 1}, "shares_of_the_highest_filled_state_percent": {"Ru 4d": 58, "Cl 3p": 34, "Tl 6s": 5, "Tl 6p": 1, "the rest": 1}, "shares_of_the_lowest_empty_state_percent": {"Ru 4d": 66, "Cl 3p": 26, "Tl 6p": 4, "Tl 6s": 3, "the rest": 1}}, "ground_state": {"method": "r²SCAN+rVV10", "program": "our DFT code", "energy_above_hull_meV_per_atom": 80, "magnetic_order": "antiferromagnetic"}, "notes_on_the_results": {"notes": ["Part of Tl 6p lies far down, among the s bands, which pull its lower mark down to −15.3 eV, and can pull its centre too, which comes out at −5.33 eV, so neither is given as a value.", "The remaining notes are on the crystal's structure and ground state.", "The crystal's relaxation moved far from the starting structure."]}, "run_times": {"this_property": ["Our DFT code, r²SCAN+rVV10 single point with density of states (22 atoms, 75 k-points, 405-point k-mesh for the density of states, spin-polarised): 5.8 min on 16 vCPUs (Intel Xeon)."]}}